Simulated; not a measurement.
{"formula": "KPb2Cl5", "space_group": "P2_1/c", "property": "the elastic constants, and the bulk, shear and Young's moduli", "method": {"name": "small strains, starting from the crystal as relaxed in r²SCAN", "program": "our DFT code", "run_in": "r²SCAN", "as_run": ["Our DFT code strained the relaxed crystal, in r²SCAN."], "in_general": "The cell is strained slightly along each independent direction, its atoms are relaxed, and the elastic constants are read from the stresses, in the ground state's own method and magnetic order. The moduli are Hill's means for a dense polycrystal at 0 K. They say how a perfect crystal gives at first, and nothing of when it yields or breaks. Our DFT code, VASP or ABINIT gives the forces and stresses, and our own scripts fit the constants to them. Outside our DFT code they also relax the atoms, and they correct VASP's stress for its cutoff."}, "notes": ["Our DFT code strained the relaxed crystal, in r²SCAN."], "values": {"bulk_modulus_in_GPa": 25, "shear_modulus_in_GPa": 12, "Young's_modulus_in_GPa": 31}, "structure": {"cell": {"a": 8.863, "b": 7.992, "c": 12.565, "beta": 90.04}, "sites": [["K", "4e", 0.0098, 0.0478, 0.329], ["Pb", "4e", 0.2446, 0.5671, 0.4942], ["Pb", "4e", 0.5103, 0.002, 0.3249], ["Cl", "4e", 0.0409, 0.1764, 0.0833], ["Cl", "4e", 0.265, 0.6895, 0.72], ["Cl", "4e", 0.2676, 0.1529, 0.8118], ["Cl", "4e", 0.2772, 0.5408, 0.9982], ["Cl", "4e", 0.4577, 0.1646, 0.0998]], "relaxed_in": "r²SCAN", "starting_structure": "a measured one from the Crystallography Open Database"}, "notes_on_the_results": {"notes": ["Elastic constants in GPa (atoms relaxed under strains of about 1%, x along a and y in the plane of a and b): C₁₁ = 44.3, C₁₂ = 17.8, C₁₃ = 20.4, C₂₂ = 33.2, C₂₃ = 15.2, C₃₃ = 39.9, C₄₄ = 12.6, C₅₅ = 12.3, C₆₆ = 15.1, C₁₅ = 1.3, C₂₅ = 0.5, C₃₅ = 0.3, C₄₆ = 0.2.", "A polycrystal, by Hill's mean: bulk modulus 24.6 GPa, shear modulus 12.1 GPa, Young's modulus 31.2 GPa, Poisson's ratio 0.29."]}, "run_times": {"this_calculation": ["Our DFT code, r²SCAN relaxation in a fixed cell for the elastic constants, 9 runs (32 atoms, 24 k-points): from 63 s (1 step) to 3.7 min (6 steps) on 16 vCPUs, summing to 18 min."]}}